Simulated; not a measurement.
{"formula": "SrZnPF", "space_group": "P4/nmm", "property": "surface energy and band edges", "of": {"face": "(1 0 0)", "termination": "SrZnPF, with SrZnPF at 2.01 Å beneath it as cut"}, "method": {"name": "r²SCAN on a slab, with HSE06 for the band edges that are marked so", "program": "dft", "known_error": "In our tests on ten faces, ionisation energies were on average 0.4 eV off in HSE06 and 0.8 in r²SCAN, and up to 1.1 and 1.7 too low (MgO), and seven faces' affinities 0.3 and 0.4 eV off on average, and up to 0.9 and 1.2; the surface energy is untested."}, "notes": ["The cut breaks 11.1 Sr–P (3.27 Å), 5.5 Sr–F (2.46 Å), 5.5 Zn–P (2.48 Å) and 5.5 Zn–Zn (2.84 Å) bonds per nm², for the two new faces together.", "The Zn–Zn pairs were taken for bonds by their distances alone. Here those atoms are at most weakly bonded to each other, so those pairs are better read as contacts.", "The slab is bare and stoichiometric. A learned potential (PET-OMat) chose its cut and starting positions, from which r²SCAN relaxed it, with its middle held. A reconstruction may have been missed.", "The remaining notes are on the crystal's structure and ground state.", "The gap in r²SCAN is typically 20 to 30% too narrow, by our tests."], "structure": {"origin_choice": 2, "cell": {"a": 4.013, "c": 9.014}, "sites": [["Sr", "2c", 0.25, 0.25, 0.3412], ["Zn", "2a", 0.75, 0.25, 0], ["P", "2c", 0.25, 0.25, 0.8392], ["F", "2b", 0.75, 0.25, 0.5]], "relaxed_in": "r²SCAN", "starting_structure": "a measured one from the Crystallography Open Database", "slab": {"atoms": 40, "thickness_A": 20.1, "surface_cell": {"a": 4.01, "b": 9.01, "gamma": 90.0}}}, "values": {"surface_energy_J_per_m2": 0.83, "ionisation_energy_eV": 3.83, "electron_affinity_eV": 2.65, "ionisation_energy_hse06_eV": 4.07, "electron_affinity_hse06_eV": 2.36, "gap_at_face_eV": 1.19, "tensile_surface_stress_averaged_over_directions_N_per_m": 0.0, "outer_atoms_move_out_from_slab_middle_A": {"Sr": -0.17, "Zn": -0.26, "P": 0.03, "F": 0.14}}, "ground_state": {"method": "r²SCAN", "program": "dft", "energy_above_hull_meV_per_atom": 0, "magnetic_order": "none"}, "run_times": {"this_property": ["The learned potential PET-OMat, first guess at the structure, which DFT may not use (8 atoms): 9 s on 4 vCPUs (AMD EPYC).", "The learned potential PET-OMat, screening and relaxations of candidate slabs, 3 runs (at most 128 atoms): from 23 s (1 face) to 1.7 min (13 faces) on 16 vCPUs (Intel Xeon), summing to 2.5 min.", "r²SCAN relaxation in a fixed cell, 8 runs (8 k-points, cell with vacuum): from 13 s (24 atoms, 5 steps) to 32 s (40 atoms, 5 steps) on 16 vCPUs (AMD EPYC), summing to 3.0 min.", "r²SCAN single point, 11 runs: from 6 s (8 atoms, 90 k-points) to 47 s (32 atoms, 10 k-points, cell with vacuum) on 4 vCPUs (AMD EPYC), summing to 3.6 min.", "r²SCAN single point, 4 runs (cell with vacuum): from 17 s to 22 s (both of those: 40 atoms, 15 k-points) on 16 vCPUs (AMD EPYC), summing to 80 s.", "r²SCAN single point with band energies, 4 runs (bands at 21 k-points, cell with vacuum): from 33 s (40 atoms, 15 k-points) to 54 s (48 atoms, 10 k-points) on 16 vCPUs (AMD EPYC), summing to 2.7 min.", "r²SCAN single point with band energies, 2 runs (8 atoms, bands at 1 k-point): 6 s (75 k-points) and 7 s (147 k-points) on 4 vCPUs (AMD EPYC).", "HSE06 single point (8 atoms, 147 k-points): 10 s on 16 vCPUs (AMD EPYC).", "HSE06 single point, 4 runs (cell with vacuum): from 2.9 min (24 atoms, 6 k-points) to 4.0 min (32 atoms, 3 k-points) on 16 vCPUs (AMD EPYC), summing to 14 min.", "Together these used 6.6 vCPU-hours.", "These runs were for 4 cuts of its faces together."]}}